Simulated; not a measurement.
{"formula": "Ti2Nb3Zn3", "space_group": "Pmmm", "property": "orbital make-up of the electronic states", "method": {"name": "r²SCAN, with Löwdin's projections of the states", "program": "our DFT code", "known_error": "In our tests on 61 crystals, our DFT code and VASP agreed within 0.05 eV on a centre and 1 point on a share nine times in ten, but another choice of orbitals often changes a share by 10 to 60% of itself, and typically moves a centre by 0.1 eV, or by 0.3 for an early metal's d and 0.7 for a metal's p."}, "notes": ["Our DFT code projects the states on free atoms' orbitals, made orthogonal by Löwdin's method, and our own script averages over energy, so counts and shares are approximate.", "A shell's centre is the mean energy of the middle 80% of its filled states, over all its element's atoms, and its marks are the means around their 10% and 90% points. Its count includes its share of the bonds, so a formally empty shell has one too.", "In our tests against measurement (in arXiv:1505.05245 and arXiv:2007.11150), r²SCAN put the d states of Zn and Cd 1.6 to 3.2 eV too high.", "Energies are from the Fermi level, and states are counted down to −17 eV. A shell may have gaps between its marks, so its centre is a mean and needn't be a level. Weight in a distant band can pull a mark far out, and the centre too.", "Densities of states are of both spins, and are converged to about 5%, except beside narrow peaks and in dips. Those at the Fermi level are averaged over about 0.1 eV, so beside a steep edge they take in its tail.", "The rest of the states lies in shells that aren't named, such as most elements' outer s, or in no orbital, as between the atoms. Most metals' empty p shells aren't projected on, so their neighbours' counts and shares take in part of that weight."], "caution": "The crystal's structure or ground state is in some doubt; see the notes after the results.", "values": {"filled_shells": {"Ti 3d": {"electrons_per_atom": 3.0, "centre_eV": -1.47, "lower_mark_eV": -3.9, "upper_mark_eV": -0.3}, "Nb 4d": {"electrons_per_atom": 4.7, "centre_eV": -1.81, "lower_mark_eV": -4.3, "upper_mark_eV": -0.5}, "Zn 3d": {"electrons_per_atom": 9.9, "centre_eV": -7.23, "lower_mark_eV": -7.6, "upper_mark_eV": -7.0}}, "states_at_the_fermi_level_per_eV_per_atom": 0.65, "mean_states_per_eV_per_atom_in_ranges_from_the_fermi_level": {"−1.5 to 0 eV": 0.89, "−0.3 to 0 eV": 0.71, "0 to 0.3 eV": 0.76, "0 to 1.5 eV": 0.72}, "shares_at_the_fermi_level_percent": {"Nb 4d": 45, "Ti 3d": 38, "Zn 3d": 1, "the rest": 16}, "states_at_the_fermi_level_per_eV_per_atom_of_its_element": {"Ti 3d": 0.99, "Nb 4d": 0.78, "Zn 3d": 0.015}}, "structure": {"cell": {"a": 3.871, "b": 4.11, "c": 8.111}, "sites": [["Ti", "2q", 0, 0, 0.2546], ["Nb", "1e", 0, 0.5, 0], ["Nb", "2t", 0.5, 0.5, 0.2573], ["Zn", "1b", 0.5, 0, 0], ["Zn", "1d", 0.5, 0, 0.5], ["Zn", "1g", 0, 0.5, 0.5]], "relaxed_in": "r²SCAN", "starting_structure": "a calculated one from the Alexandria database"}, "ground_state": {"method": "r²SCAN", "program": "our DFT code", "energy_above_hull_meV_per_atom": 61, "magnetic_order": "antiferromagnetic", "kind_of_order_is_decided_in_this_method": false}, "notes_on_the_results": {"notes": ["Within 1.5 eV of the Fermi level the density of states, per eV and atom and averaged over about 0.1 eV, is highest (1.25) at the lower end of that range. Within 1.5 eV of the Fermi level it is lowest (0.51) at +1.30 eV.", "The remaining notes are on the crystal's structure and ground state.", "The magnetic order is undecided, since the lowest states are too close to rank with confidence. Only some starts reach its moments, and DFT often gives such a metal moments that the real one lacks, so this one's may not be real."]}, "run_times": {"this_property": ["Our DFT code, r²SCAN single point with density of states (16 atoms, 225 k-points, 1,088-point k-mesh for the density of states, spin-polarised): 68 s on 16 vCPUs (AMD EPYC)."]}}